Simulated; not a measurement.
{"formula": "BaPb2(BO3)2", "space_group": "P-3", "property": "effective masses", "method": {"name": "r²SCAN+rVV10 without spin–orbit coupling or phonons, as the bare bands' conductivity masses, averaged over each edge's carriers at 300 K", "program": "The DFT code and BoltzTraP2 26.3.1", "known_error": "We have no test on bands as narrow as its holes', whose masses depend strongly on the functional, and whose real carriers often hop as small polarons, while in our tests the electrons' masses of 12 semiconductors were 8% off HSE06's."}, "notes": ["A carrier's mass is the harmonic mean over directions.", "The distance to the next band is the least at one k-point, among the states within 0.1 eV of the edge.", "Spin–orbit coupling on its heavy atoms can change the masses markedly.", "Coordinates of k are in the reciprocal axes of the conventional cell.", "The remaining notes are on the crystal's structure and ground state.", "The gap in r²SCAN+rVV10 is typically 20 to 30% too narrow, by our tests."], "structure": {"cell": {"a": 5.176, "c": 8.523}, "sites": [["Ba", "1a", 0, 0, 0], ["Pb", "2d", "1/3", "2/3", 0.349], ["B", "2d", "1/3", "2/3", 0.7925], ["O", "6g", 0.0517, 0.4194, 0.7964]], "relaxed_in": "r²SCAN+rVV10", "starting_structure": "a calculated one from the Alexandria database"}, "values": {"electron_mass_mₑ": 1.1, "electron_masses_by_direction_mₑ": {"in the ab plane": 0.82, "along c": 3.0}, "electron_density_of_states_mass_mₑ": 2.5, "effective_density_of_conduction_states_at_300_K_per_cm3": 9.9e+19, "conduction_bottom_at": "M", "distance_to_the_next_conduction_band_eV": 1.0, "hole_mass_mₑ": 4.7, "hole_masses_by_direction_mₑ": {"in the ab plane": 5.2, "along c": 3.9}, "hole_density_of_states_mass_mₑ": 14, "effective_density_of_valence_states_at_300_K_per_cm3": 1.3e+21, "valence_top_at": "near k = (0.32, −0.3, 0.44)", "distance_to_the_next_valence_band_eV": 0.19}, "ground_state": {"method": "r²SCAN+rVV10", "program": "dft", "energy_above_hull_meV_per_atom": 44, "magnetic_order": "none"}, "run_times": {"this_property": ["r²SCAN+rVV10 single point with band energies, 2 runs (11 atoms, 48 k-points): 5 s (bands at 1 k-point) and 8 s (bands at 52 k-points) on 4 vCPUs (AMD EPYC).", "r²SCAN+rVV10 single point with band energies, 4 runs (11 atoms, 48 k-points): from 8 s (bands at 281 k-points) to 16 s (bands at 320 k-points) on 16 vCPUs, summing to 43 s.", "BoltzTraP2, band interpolation and Boltzmann transport (11 atoms, 5 bands, 553 irreducible k-points): 7 s on 4 vCPUs (Intel Xeon).", "Together these used 13 vCPU-minutes."]}}